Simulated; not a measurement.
{"formula": "RbNaMg2P2", "space_group": "P4mm", "property": "Bader charges", "method": {"name": "r²SCAN+rVV10, with Bader's analysis of the density", "program": "our DFT code", "known_error": "In our tests on over 100 crystals, our DFT code's and VASP's mean charges of an element differed by 0.01 e in the median, and by about 0.3 e at most, in perchlorates, where our DFT code's match a calculation with all the electrons."}, "notes": ["Sites are numbered by element in the order of the structure's list, and are given only where an element's atoms differ by 0.05 e or more.", "A Bader charge is not an oxidation state: in a salt it's usually smaller, and in an alloy it also counts how the atoms share the space.", "Our own script averages the atoms' charges, and gives any maximum of the density on a bond between two like atoms of a non-metal or metalloid to those atoms.", "The remaining notes are on the crystal's structure and ground state.", "The gap in r²SCAN+rVV10 is typically 20 to 30% too narrow, by our tests."], "values": {"mean_charges_e": {"Rb": 0.72, "Na": 0.84, "Mg": 1.6, "P": -2.37}, "charges_of_unlike_sites_e": {"P1": -2.41, "P2": -2.34}, "mean_basin_volumes_Å3": {"Rb": 29.9, "Na": 12.1, "Mg": 6.4, "P": 46.7}}, "structure": {"cell": {"a": 4.368, "c": 7.762}, "sites": [["Rb", "1a", 0, 0, 0], ["Na", "1b", 0.5, 0.5, 0.3118], ["Mg", "2c", 0.5, 0, 0.6239], ["P", "1a", 0, 0, 0.4345], ["P", "1b", 0.5, 0.5, 0.8022]], "relaxed_in": "r²SCAN+rVV10", "starting_structure": "a calculated one from the Open Quantum Materials Database"}, "ground_state": {"method": "r²SCAN+rVV10", "program": "our DFT code", "energy_above_hull_meV_per_atom": 36, "magnetic_order": "none"}, "run_times": {"this_property": ["Our DFT code, r²SCAN+rVV10 single point with Bader charges (6 atoms, 294 k-points): 23 s on 4 vCPUs (Intel Xeon)."]}}